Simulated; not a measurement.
{"formula": "Ni6Pt5", "space_group": "P1", "property": "magnetic ground state among collinear orders", "method": {"name": "r²SCAN", "program": "dft", "known_error": "On metals of V to Ni other than oxides and halides in our tests, it told rightly whether a magnet has a net moment or is an antiferromagnet in 82 of 96, made strong magnets' net moments 14% too large on average, and gave moments to 13 of 22 that have no magnetic order. Its competing phases and elements may have used one too. Put on one zero, their energies agreed within 0.13 meV per atom in nine of ten, but about one magnetic run in fifty ended in another state."}, "notes": ["The moments are spins alone, and a site's is that within a sphere whose radius is about 0.4 of its atom's shortest bond.", "A label such as Ni1 counts that element's sites, in the structure's order.", "The values with spin–orbit coupling rest on a further run, with no atom moved and the spins started along c. All the others leave it out.", "Moments that are too large can reverse the polarisation's sign, as they do in iron.", "In our tests r²SCAN made most magnetic metals' net moments too large, a few by over half. A weak moment can be several times too large, and even a large one may not be real."], "caution": "Some of these results are doubtful; see the notes after them.", "values": {"magnetic_order": "ferromagnetic", "kind_of_order_is_decided_in_this_method": true, "net_moment_μB_per_formula_unit": 6.97, "magnetisation_T": 0.57, "site_moments_μB": {"Ni1": 0.94, "Ni2": 0.98, "Ni3": 0.99, "Ni4": 0.97, "Ni5": 0.9, "Ni6": 0.97, "Pt1": 0.34, "Pt2": 0.34, "Pt3": 0.33, "Pt4": 0.36, "Pt5": 0.33}, "spin_polarisation_at_fermi_level_percent": -57, "with_spin_orbit": {"sizes_of_spin_moments_μB": {"Ni": 0.94, "Pt": 0.33}, "net_spin_moment_μB_per_formula_unit": 6.77}, "without_it_on_the_same_k_points": {"sizes_of_spin_moments_μB": {"Ni": 0.96, "Pt": 0.34}, "net_spin_moment_μB_per_formula_unit": 6.96}, "list_of_orders": [{"order": "parallel spins", "energy_meV_per_magnetic_atom": 0}, {"order": "spins opposed in none of the Ni5–Ni6 pairs at 2.60 Å, none of the Ni1–Ni4 pairs at 2.61 Å, none of the Ni2–Ni5 pairs at 2.65 Å and all of the Ni1–Ni6 pairs at 2.67 Å", "energy_meV_per_magnetic_atom": 51}, {"order": "spins opposed in none of the Ni5–Ni6 pairs at 2.60 Å, all of the Ni1–Ni4 pairs at 2.61 Å, all of the Ni2–Ni5 pairs at 2.65 Å and none of the Ni1–Ni6 pairs at 2.67 Å (0.3 μB on Pt)", "energy_meV_per_magnetic_atom": 53}]}, "structure": {"cell": {"a": 4.531, "b": 5.943, "c": 5.954, "alpha": 107.84, "beta": 104.86, "gamma": 98.08}, "sites": [["Ni", "1a", 0, 0, 0], ["Ni", "1a", 0.0891, 0.8124, 0.3644], ["Ni", "1a", 0.1842, 0.6329, 0.7233], ["Ni", "1a", 0.2741, 0.4515, 0.0983], ["Ni", "1a", 0.3632, 0.2691, 0.4517], ["Ni", "1a", 0.6273, 0.7189, 0.5412], ["Pt", "1a", 0.4492, 0.0703, 0.8085], ["Pt", "1a", 0.5277, 0.8988, 0.1806], ["Pt", "1a", 0.7371, 0.552, 0.9091], ["Pt", "1a", 0.8248, 0.3742, 0.2829], ["Pt", "1a", 0.9204, 0.1826, 0.638]], "relaxed_in": "r²SCAN", "starting_structure": "a calculated one from the Alexandria database"}, "ground_state": {"method": "r²SCAN", "program": "dft", "energy_above_hull_meV_per_atom": 31}, "notes_on_the_results": {"notes": ["By their coarse meshes of k-points, the list's energies can be several meV off.", "The polarisation is averaged over about 0.1 eV, and is negative since it favours the minority spin.", "This is the lowest state found from 48 collinear starts. The list's distances and energies, per Ni, are from rougher runs with fewer k-points, on the structure relaxed from parallel spins. With the two compared states relaxed and with the full k-points, the best other state lies 50 meV per Ni higher. The list leaves out further states, from +56 up."]}}